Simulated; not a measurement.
{"formula": "BaPoO3", "space_group": "P2_1/m", "property": "spin–orbit splittings at the band edges", "method": {"name": "r²SCAN with spin–orbit coupling", "program": "dft", "known_error": "In our tests on 11 semiconductors with no atom heavier than tellurium, r²SCAN's split-off energies were typically 5% under the measured ones (in Carrier and Wei, arXiv:cond-mat/0403409), while its gaps are usually too narrow, and its spin splittings have had only one test against measurement (Sakano et al., arXiv:1205.3005)."}, "notes": ["The bands, and so the gap, were made self-consistent with spin–orbit coupling, with no atom moved.", "The crystal has an inversion, which with time reversal keeps every level twofold, so no band's spins are split.", "Coordinates of k are in the reciprocal axes of the conventional cell.", "The remaining notes are on the crystal's structure and ground state.", "Nearly all the compounds of Po from which the hull is built are copies of like elements' compounds, so a missing competing phase is likelier than usual.", "Without spin–orbit coupling, the gap in r²SCAN of a compound of Pb, Bi or Po can be far wider than the real one, as it is in PbTe and Bi₂Te₃.", "With spin–orbit coupling a gap in r²SCAN is usually too narrow, so it needn't be nearer the real one than the gap without."], "caution": "The crystal's structure or ground state is in some doubt; see the notes after the results.", "values": {"r²SCAN_gap_without_the_coupling_eV": 1.82, "r²SCAN_gap_with_the_coupling_eV": 1.67, "valence_top_at": "zone-boundary point k = (0.5, 0, 0)", "conduction_bottom_at": "zone-boundary point k = (0.5, 0, −0.5)", "valence_spin_splitting_meV": 0, "valence_spin_splitting_coefficient_α_eV_Å": 0, "conduction_spin_splitting_meV": 0, "conduction_spin_splitting_coefficient_α_eV_Å": 0}, "structure": {"cell": {"a": 4.36, "b": 6.264, "c": 7.338, "beta": 106.22}, "sites": [["Ba", "2e", 0.1711, 0.25, 0.3365], ["Po", "2e", 0.4236, 0.25, 0.8657], ["O", "2e", 0.9221, 0.25, 0.9004], ["O", "4f", 0.3319, 0.0137, 0.6776]], "relaxed_in": "r²SCAN", "starting_structure": "a guess, made by putting other elements into another crystal's structure, with its cell estimated from like compounds, by learned potentials and a fit to DFT's volumes"}, "ground_state": {"method": "r²SCAN", "program": "dft", "energy_above_hull_meV_per_atom": 24, "magnetic_order": "none"}, "notes_on_the_results": {"notes": ["Without the coupling, neither edge is a threefold level that lies clear of the other bands, so no split-off energy is given.", "The remaining notes are on the crystal's structure and ground state.", "The crystal lies 24 meV per atom above another structure of this formula, one built by analogy with a form of BaPbO₃, in space group I4/mcm."]}, "run_times": {"this_property": ["r²SCAN+SOC single point with band energies (10 atoms, 54 k-points, with a search for the band edges over many further k-points): 2.8 min on 16 vCPUs (Intel Xeon)."]}}